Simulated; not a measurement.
{"material": "amorphous Sb₅₂Ge₁₄S₃₄", "family": "selector and phase-change alloys", "design": {"base": "Sb", "second": "S", "second_percent": 34, "third": "Ge", "third_percent": 14, "fourth": null, "fourth_percent": 0}, "nominal_atomic_percent": {"Ge": 14.0, "S": 34.0, "Sb": 52.0}, "method": "One cell of this glass, which learned potentials quenched from the melt and DFT then relaxed. One cell's values scatter about the glass's. The melts were cooled under a load, which was chosen to bring six trial glasses near their measured densities. So fast a quench leaves more disorder than a real glass has, and the composition may really crystallise or unmix. VASP then calculated the cells in r²SCAN+rVV10 at one k-point, without spin. A cell counts as relaxed if no force is over 0.15 eV/Å. A learned potential proposes how the ions follow a strain or a field, and directions in which it slides are pinned. That can leave one cell's modulus a fifth too high. The moduli are Voigt's averages, an upper bound. Neighbours are counted within 0.4 Å of the sum of their covalent radii but not across four-membered rings, and their means are over the atoms. The mean bond length averages each kind of bond's median. The formation energy is from the elements' crystals and molecules, whose runs had their own cutoff and k-meshes, with no correction. The electrons' responses are plain r²SCAN's. The spectrum is of independent electrons on a finer mesh, with the empty bands raised by HSE06's shift. Tauc's line is fitted where α is 100,000 to 400,000 per cm. The index is at 1550 nm, from that spectrum alone. The index leaves out the defects' absorption, below the Tauc gap or under 0.25 eV in r²SCAN. A nearly gapless cell's index can be a fifth from the others'.", "check_against_measurements": {"summary": "Against measurements on chalcogenide films and glasses, this method's mean error, and its root-mean-square error in a change, were: density 3% low and 4% (32 cases, and 1 with no value); Young's modulus 14% low and 20% (32 cases); index 7% high and 11% (18 cases); dielectric constant κ 4% high and 24% (8 cases, and 2 with no value); Tauc gap 22% low and 29% (27 cases). Over amorphous materials of all sorts, they were 1% high and 2% for 50 bond lengths, and 1% high and 13% for 53 coordination numbers. Between like materials the Tauc gap did no better than predicting no change. There were too few cases to judge dielectric constant κ. No formation energy or thermal conductivity was compared.", "properties": {"density": {"bar": "met", "least_change_taken_as_resolved": "10%"}, "Young's modulus": {"bar": "missed, with an error in a change of 20%, against a bar of 13% and 44% for predicting no change", "least_change_taken_as_resolved": "22%"}, "refractive index": {"bar": "missed, with an error in a change of 11%, against a bar of 3.5% and 22% for predicting no change", "least_change_taken_as_resolved": "13%"}, "mean bond length": {"bar": "missed, with an error in a change of 2.7% among films, against a bar of 2% and 22% for predicting no change", "least_change_taken_as_resolved": "4%"}, "mean coordination number": {"bar": "missed, with an error in a change of 13% (15% among films), against a bar of 10% and 69% for predicting no change", "least_change_taken_as_resolved": "17%"}}, "failed": {"Tauc gap, between like materials": "an error in a change of 29%, against a bar of 9% and 24% for predicting no change"}}, "atoms_in_the_cell": {"Ge": 14, "S": 34, "Sb": 52}, "density_g_per_cm3": 4.824, "youngs_modulus_gpa": 30.822, "mean_coordination": 2.9, "mean_bond_length_angstrom": 2.623, "formation_energy_ev_per_atom": -0.067, "bulk_modulus_gpa": 21.385, "shear_modulus_gpa": 12.233, "failures": [], "structure_from_the_learned_potential": {"cubic_cell_side_angstrom": 14.179, "positions_angstrom": {"Ge": [[12.997, 13.749, 2.794], [8.261, 9.537, 5.174], [2.255, 6.666, 8.166], [11.309, 11.572, 10.002], [6.672, 8.979, 13.299], [0.801, 12.708, 5.939], [12.691, 3.191, 8.049], [5.651, 12.311, 5.336], [4.946, 8.799, 7.399], [5.691, 13.81, 12.765], [3.626, 0.559, 6.55], [2.155, 3.265, 7.498], [5.386, 2.027, 1.108], [11.442, 6.519, 8.979]], "S": [[6.169, 2.245, 7.985], [2.632, 1.278, 8.403], [13.013, 11.898, 8.655], [2.445, 4.66, 9.224], [11.782, 9.904, 11.47], [4.807, 9.503, 12.06], [11.221, 3.126, 11.297], [3.942, 6.906, 6.691], [4.186, 0.475, 14.155], [5.492, 3.847, 14.015], [8.635, 4.573, 4.091], [0.167, 3.295, 6.501], [5.102, 13.078, 3.298], [4.131, 12.629, 6.992], [9.546, 6.46, 10.159], [11.534, 8.516, 7.942], [8.61, 9.625, 12.344], [6.968, 6.798, 12.922], [7.007, 12.442, 13.891], [1.714, 4.618, 13.31], [6.988, 1.279, 12.044], [13.145, 6.251, 10.432], [7.287, 1.469, 2.101], [1.673, 11.456, 4.172], [13.743, 0.916, 10.442], [6.798, 4.312, 10.639], [2.675, 8.035, 9.9], [3.443, 3.804, 5.774], [3.895, 2.346, 2.737], [12.945, 13.27, 4.974], [1.908, 0.548, 5.049], [4.377, 13.081, 11.152], [0.309, 6.894, 7.265], [11.358, 4.92, 7.393]], "Sb": [[12.597, 9.831, 1.434], [3.29, 6.421, 13.859], [2.673, 8.716, 2.535], [0.096, 1.833, 2.371], [9.949, 5.023, 12.172], [12.43, 9.572, 4.271], [7.992, 5.264, 1.825], [5.598, 9.686, 4.974], [0.345, 11.926, 1.449], [13.612, 3.435, 10.548], [8.181, 11.947, 11.748], [2.671, 10.806, 13.705], [10.605, 3.733, 1.321], [10.095, 7.257, 1.478], [3.384, 5.965, 2.549], [1.287, 11.681, 11.313], [7.934, 13.7, 5.911], [9.688, 1.928, 5.65], [11.426, 6.887, 3.999], [8.731, 7.38, 6.751], [1.085, 9.154, 4.91], [5.498, 11.069, 10.184], [9.901, 11.574, 5.855], [9.128, 10.912, 8.567], [11.484, 0.807, 7.63], [7.016, 8.272, 9.016], [10.257, 11.486, 0.943], [8.308, 3.518, 7.695], [9.308, 1.249, 0.611], [5.429, 2.286, 5.668], [10.686, 13.568, 11.699], [12.199, 3.318, 3.697], [2.968, 14.174, 2.827], [0.882, 0.835, 12.494], [13.814, 5.598, 2.963], [10.311, 13.709, 2.743], [12.9, 2.018, 14.056], [8.704, 9.564, 2.464], [13.856, 9.47, 8.122], [13.427, 12.747, 13.077], [1.198, 8.402, 0.079], [3.035, 10.192, 8.665], [5.142, 2.902, 11.712], [5.93, 9.62, 1.606], [14.124, 9.161, 11.024], [12.127, 6.826, 12.716], [5.521, 6.402, 10.935], [7.568, 13.342, 8.686], [6.967, 5.372, 5.707], [5.975, 7.089, 3.038], [13.603, 4.834, 0.102], [9.476, 1.142, 9.639]]}}, "structure_relaxed_by_dft": {"cubic_cell_side_angstrom": 14.268, "positions_angstrom": {"Ge": [[13.033, 13.745, 2.714], [8.458, 9.138, 5.167], [2.162, 6.716, 8.198], [11.377, 11.545, 10.144], [6.693, 9.045, 13.335], [0.596, 12.94, 6.08], [12.751, 3.282, 8.107], [5.691, 12.275, 5.62], [4.82, 8.763, 7.324], [5.692, 13.889, 12.829], [3.532, 0.563, 6.65], [2.12, 3.322, 7.546], [5.431, 2.028, 1.138], [11.416, 6.562, 9.122]], "S": [[6.197, 2.084, 8.045], [2.526, 1.339, 8.485], [13.041, 11.949, 8.772], [2.415, 4.725, 9.272], [12.01, 9.919, 11.635], [4.855, 9.578, 11.997], [11.284, 3.161, 11.396], [3.724, 6.94, 6.582], [4.222, 0.476, 14.265], [5.633, 3.852, 14.141], [8.903, 4.811, 4.316], [0.132, 3.458, 6.536], [5.279, 13.513, 3.744], [4.113, 12.775, 7.251], [9.546, 6.485, 10.341], [11.513, 8.551, 8.037], [8.619, 9.69, 12.35], [6.915, 6.845, 13.005], [7.032, 12.512, 13.919], [1.763, 4.735, 13.34], [6.973, 1.259, 12.028], [13.156, 6.313, 10.527], [7.35, 1.473, 2.148], [1.703, 11.612, 4.505], [13.829, 0.989, 10.561], [6.738, 4.337, 10.707], [2.697, 8.116, 9.886], [3.451, 3.801, 5.836], [3.916, 2.349, 2.752], [12.876, 13.348, 4.921], [1.845, 0.584, 5.1], [4.348, 13.15, 11.215], [0.151, 6.912, 7.418], [11.312, 4.95, 7.536]], "Sb": [[12.823, 9.903, 1.257], [3.35, 6.467, 14.065], [2.675, 8.988, 2.545], [0.074, 1.762, 2.352], [10.032, 5.033, 12.341], [12.481, 9.746, 4.079], [8.186, 5.332, 2.024], [5.797, 9.6, 4.987], [0.46, 12.021, 1.472], [13.671, 3.483, 10.628], [8.137, 11.993, 11.712], [3.044, 10.886, 13.361], [10.643, 3.753, 1.378], [10.107, 7.451, 1.394], [3.293, 6.19, 2.701], [1.357, 11.717, 11.149], [8.193, 13.56, 5.87], [9.743, 1.827, 5.714], [11.526, 7.045, 3.851], [8.518, 7.265, 7.152], [0.998, 9.275, 4.842], [5.547, 11.294, 10.016], [9.951, 11.257, 6.11], [9.154, 10.781, 8.818], [11.646, 0.837, 7.659], [6.722, 8.246, 9.153], [10.557, 11.55, 0.424], [8.299, 3.398, 7.749], [9.301, 1.337, 0.585], [5.383, 2.212, 5.736], [10.679, 13.555, 11.8], [12.338, 3.325, 3.694], [3.057, 14.213, 2.959], [0.978, 0.98, 12.594], [13.921, 5.647, 2.863], [10.356, 13.604, 2.415], [13.007, 2.014, 14.123], [8.98, 9.943, 2.362], [13.85, 9.483, 8.112], [13.78, 12.82, 13.123], [1.414, 8.633, 14.21], [3.014, 10.297, 8.616], [5.146, 2.904, 11.86], [6.14, 9.775, 1.575], [0.029, 9.175, 11.006], [12.19, 6.857, 12.833], [5.402, 6.39, 11.043], [7.757, 13.332, 8.675], [6.975, 5.29, 5.777], [6.002, 7.218, 3.112], [13.762, 4.853, 0.035], [9.602, 1.048, 9.694]]}}, "run_times": ["melt and quench on a learned NEP in LAMMPS, and an anneal on PET-MAD-S 1.6, 6 runs (100 atoms): 1,164 to 1,239 s each on 4 vCPUs (AMD EPYC).", "r²SCAN+rVV10 relaxation in VASP, 6 runs (100 atoms): 519 to 1,945 s each on 16 vCPUs (AMD EPYC, Intel Xeon).", "r²SCAN response to a field in VASP, with no result, 3 runs: 70 to 12,088 s each on 16 vCPUs (AMD EPYC, Intel Xeon).", "r²SCAN+rVV10 elastic constants in VASP, 6 runs (100 atoms): 891 to 1,760 s each on 16 vCPUs (AMD EPYC).", "HSE06 levels in VASP, 4 runs (100 atoms): 183 to 263 s each on 16 vCPUs (AMD EPYC, Intel Xeon).", "r²SCAN optical spectrum in VASP, 4 runs (100 atoms): 731 to 825 s each on 16 vCPUs (AMD EPYC).", "r²SCAN response to a field in VASP (100 atoms): 4,991 s on 16 vCPUs (AMD EPYC).", "r²SCAN+rVV10 force constants in VASP (100 atoms): 661 s on 16 vCPUs (Intel Xeon)."]}